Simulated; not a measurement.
{"formula": "Sr2FeSbO6", "space_group": "I4/m", "property": "infrared spectrum", "method": {"name": "r²SCAN+U (U = 2.5 eV on Fe), from the harmonic vibrations at Γ and the Born charges, with those charges from Berry phases, and with the electronic permittivity in HSE06", "program": "dft", "known_error": "In our tests of r²SCAN on 200 measured infrared and Raman lines of 41 crystals, half of the frequencies were within 1.6% and nine in ten within 7%, soft ones worst, but no intensity was compared with a measurement; none of those tests was on a magnet."}, "notes": ["In our tests HSE06's electronic permittivity was 5% below the measured one in MnO, and 7 to 25% below PBEsol+U's in four oxides.", "By symmetry, the optical modes are 3Ag + 3Bg + 3Eg, seen in Raman spectra alone; 4Au + 5Eu, seen in infrared spectra alone; and Bu, seen in neither.", "Only a few kinds of bond are examined in naming a mode's motion, so it may also stretch others.", "The lines are at their harmonic, transverse frequencies, and a negative one is imaginary. Stability away from Γ wasn't calculated. Intensities are areas, averaged over directions and for a mole of the formula as it's written. A relative one has the largest as 100, and is null where symmetry forbids the line. Brackets give the direction of the field that is absorbed. Only the main shares of the kinetic energy are given.", "The values leave out spin–orbit coupling.", "The remaining notes are on the crystal's structure and ground state.", "In our tests on oxides, the gap in r²SCAN with a U missed measured ones by 0.5 eV on average, and was about as often too wide as too narrow.", "r²SCAN+U can choose the wrong magnetic order, or give one to a crystal that really has none."], "caution": "Some of these results are doubtful; see the notes after them.", "structure": {"cell": {"a": 5.582, "c": 8.003}, "sites": [["Sr", "4d", 0, 0.5, 0.25], ["Fe", "2a", 0, 0, 0], ["Sb", "2b", 0, 0, 0.5], ["O", "4e", 0, 0, 0.2524], ["O", "8h", 0.2152, 0.2891, 0]], "relaxed_in": "r²SCAN+U (U = 2.5 eV on Fe)", "starting_structure": "a calculated one from the Open Quantum Materials Database"}, "values": {"infrared_active_lines": 9, "strongest_line_cm-1": 627, "its_intensity_km_per_mol": 2216, "total_intensity_km_per_mol": 9345, "highest_polar_longitudinal_frequency_cm-1": 751, "lines": [{"frequency_cm-1": -17, "symmetry": "Eg", "relative_intensity": null, "raman_active": true, "kinetic_energy": "O 95%"}, {"frequency_cm-1": 141, "symmetry": "Eg", "relative_intensity": null, "raman_active": true, "kinetic_energy": "Sr 95%"}, {"frequency_cm-1": 142, "symmetry": "Eu (⊥ c)", "relative_intensity": 34, "raman_active": false, "kinetic_energy": "Sr 60%, O 21%, Sb 15%"}, {"frequency_cm-1": 148, "symmetry": "Bg", "relative_intensity": null, "raman_active": true, "kinetic_energy": "Sr 100%"}, {"frequency_cm-1": 164, "symmetry": "Au (∥ c)", "relative_intensity": 13, "raman_active": false, "kinetic_energy": "Sr 61%, Sb 18%"}, {"frequency_cm-1": 177, "symmetry": "Ag", "relative_intensity": null, "raman_active": true, "kinetic_energy": "O 100%"}, {"frequency_cm-1": 249, "symmetry": "Eu (⊥ c)", "relative_intensity": 90, "raman_active": false, "kinetic_energy": "O 57%, Fe 38%"}, {"frequency_cm-1": 255, "symmetry": "Au (∥ c)", "relative_intensity": 67, "raman_active": false, "kinetic_energy": "Fe 59%, O 41%"}, {"frequency_cm-1": 263, "symmetry": "Eu (⊥ c)", "relative_intensity": 29, "raman_active": false, "kinetic_energy": "O 80%, Fe 19%"}, {"frequency_cm-1": 279, "symmetry": "Bu", "relative_intensity": null, "raman_active": false, "kinetic_energy": "O 100%"}, {"frequency_cm-1": 334, "symmetry": "Au (∥ c)", "relative_intensity": 15, "raman_active": false, "kinetic_energy": "Sb 49%, O 28%, Fe 23%"}, {"frequency_cm-1": 337, "symmetry": "Eu (⊥ c)", "relative_intensity": 26, "raman_active": false, "kinetic_energy": "Sb 47%, Fe 27%, O 26%"}, {"frequency_cm-1": 399, "symmetry": "Eg", "relative_intensity": null, "raman_active": true, "kinetic_energy": "O 100%"}, {"frequency_cm-1": 407, "symmetry": "Bg", "relative_intensity": null, "raman_active": true, "kinetic_energy": "O 100%"}, {"frequency_cm-1": 518, "symmetry": "Ag", "relative_intensity": null, "raman_active": true, "kinetic_energy": "O 100%", "motion": "stretches Sb–O and Fe–O"}, {"frequency_cm-1": 525, "symmetry": "Bg", "relative_intensity": null, "raman_active": true, "kinetic_energy": "O 100%", "motion": "stretches Sb–O and Fe–O"}, {"frequency_cm-1": 625, "symmetry": "Au (∥ c)", "relative_intensity": 48, "raman_active": false, "kinetic_energy": "O 95%", "motion": "stretches Sb–O and Fe–O"}, {"frequency_cm-1": 627, "symmetry": "Eu (⊥ c)", "relative_intensity": 100, "raman_active": false, "kinetic_energy": "O 94%", "motion": "stretches Sb–O and Fe–O"}, {"frequency_cm-1": 764, "symmetry": "Ag", "relative_intensity": null, "raman_active": true, "kinetic_energy": "O 100%", "motion": "stretches Sb–O and Fe–O"}]}, "ground_state": {"method": "r²SCAN+U", "program": "dft", "energy_above_hull_meV_per_atom": 0, "magnetic_order": "antiferromagnetic"}, "notes_on_the_results": {"notes": ["The second strongest line, at 249 cm⁻¹, is 90% as strong as the strongest, so a small error could make them change places.", "The Born charges, as means over directions and each element's atoms, are 2.52 for Sr, 4.28 for Fe, 5.33 for Sb and −2.44 for O. A line's dipole needn't follow from the mean Born charges, since their principal values run from −3.63 to −1.84 for O.", "The lowest vibration at Γ, at 17i cm⁻¹, is too near zero to tell whether the crystal would distort."]}, "run_times": {"this_property": ["r²SCAN+U finite-difference Γ-point phonons with their ground state (20 atoms, 64 k-points, spin-polarised): 2.7 min on 16 vCPUs (AMD EPYC).", "r²SCAN+U single point with Berry-phase polarisation, 14 runs (20 atoms, 144 k-points, spin-polarised): 10 to 38 s each on 16 vCPUs (AMD EPYC), summing to 6.1 min.", "HSE06 single point (20 atoms, 36 k-points, spin-polarised): 27 s on 16 vCPUs (AMD EPYC).", "HSE06 DFPT permittivity and Born charges with their ground state (20 atoms, 36 k-points, further k-points of its own for the field's response, spin-polarised): 2.5 min on 32 vCPUs (AMD EPYC).", "Together these used 3.8 vCPU-hours."]}}